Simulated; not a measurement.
{"formula": "VBO3", "space_group": "R-3c", "property": "relaxed structure and ground state", "method": {"name": "PBEsol", "program": "VASP 6.6.1", "in_general": "The crystal is relaxed with density functional theory in VASP, a plane-wave PAW code, using PBEsol, a GGA functional, with spin. DFT starts from a learned potential's guess (PET-MAD or PET-OMat) where that lies near the starting structure, and from the starting structure too where the guess goes far. A few collinear magnetic orders are tried wherever a moment survives, and the relaxation keeps the starting symmetry unless such an order lowers it. All this is at 0 K, for perfectly ordered crystals, without zero-point energy, spin–orbit coupling, a Hubbard U or long-range dispersion forces. VASP gives the energies, forces and stresses, and our own optimiser moves the atoms and the cell, with the stress corrected for the finite cutoff.", "caveats": ["The ground state's runs didn't search the filling of the open d or f shell, so a state of lower energy, perhaps with a gap, may have been missed."]}, "values": {"volume_Å3_per_atom": 8.78, "density_g_per_cm3": 4.15, "formation_energy_eV_per_atom": -2.367, "band_gap_eV": 0.0, "magnetic_order": "ferromagnetic", "net_spin_moment_μB_per_formula_unit": 2.0, "largest_atomic_spin_moment_μB": 1.55}, "structure": {"cell": {"a": 4.597, "c": 14.387}, "sites": [["V", "6b", 0, 0, 0], ["B", "6a", 0, 0, 0.25], ["O", "18e", 0.3009, 0, 0.25]], "relaxed_in": "PBEsol", "starting_structure": "a measured one from the Crystallography Open Database", "before_relaxation": {"space_group": "R-3c", "cell": {"a": 4.62, "c": 14.509}, "sites": [["V", "6b", 0, 0, 0], ["B", "6a", 0, 0, 0.25], ["O", "18e", 0.3003, 0, 0.25]]}}, "measured": ["Measured at an unlisted temperature: a = 4.620 Å and c = 14.509 Å (Huppertz and Haberer, Zeitschrift für Naturforschung B 63, 713, 2008; COD 7209472). That crystal was made under high pressure. The relaxed volume is 1.8% smaller. In the measured cell, the relaxed fractional coordinates put every atom within 0.01 Å of its measured place."], "notes_on_the_results": {"notes": ["Relaxed VBO₃: space group R-3c, 10 atoms in the primitive cell, 8.78 Å³ per atom, 4.15 g/cm³", "Neighbours: V has 6 O at 2.01 Å [VO₆ octahedron]. B has 3 O at 1.38 Å. O has 1 B at 1.38 Å and 2 V at 2.01 Å. The shortest V–V distance is 3.58 Å.", "Formation energy: −2.367 eV per atom, from bcc V (space group Im-3m), α-rhombohedral B (space group R-3m) and O₂ molecules.", "Magnetism: ferromagnetic, with a net moment of 2.00 μB per formula unit (μ₀M = 0.531 T). The moments within atomic spheres, whose radii are about 0.4 of each atom's shortest bond and so grow with it, are V 1.55 μB.", "This is the lowest state found from eight collinear starts. On the structure relaxed from parallel spins, rougher runs with fewer k-points give the states these energies in meV per V, by the share of V–V pairs that are opposed: parallel, 0; 1/6 at 3.58 Å and 1/3 at 4.60 Å, +26; 1/3 at 3.58 Å and 2/3 at 4.60 Å, +54; half at 3.58 Å and 2/3 at 4.60 Å, +68; all at 3.58 Å and none at 4.60 Å, +143. With each relaxed and with the full k-points, the best other state of short period lies 51 meV per V higher. An order that turns over less often, as with two layers up and two down, or unevenly, as with one spin in four, lies closer to parallel spins, at +24 meV per V with the full k-points, but isn't counted as the best other state. The list leaves out further states, from +71 up.", "The V ions lie on a symmetry axis with their d level partly filled, and no run started from a Jahn–Teller distortion that alternates from ion to ion. So PBEsol could have missed a gap that needs such a distortion, or an order of the orbitals or charges.", "Band gap (PBEsol): none, so it is a metal. The density of states at the Fermi level, averaged over about 0.1 eV, is 0.36 per eV per atom. Its spin polarisation is 100%, in favour of the majority spin. It is a half-metal: the minority spin has a gap of 3.98 eV, with the Fermi level 2.88 eV above the gap's lower edge."]}, "run_times": {"this_calculation": ["The learned potential PET-OMat, first guess at the structure, which DFT may not use (10 atoms): 8 s on 4 vCPUs (AMD EPYC).", "VASP, PBEsol single point, 8 runs (10 atoms): from 16 s (196 k-points, light settings) to 2.0 min (864 k-points, spin-polarised) on 16 vCPUs, summing to 5.7 min.", "VASP, PBEsol single point, 7 runs (spin-polarised): from 40 s (20 atoms, 98 k-points, light settings) to 17 min (40 atoms, 216 k-points) on 32 vCPUs, summing to 37 min.", "The learned potential PET-OMat, finite-difference Hessian to precondition DFT's relaxation, 4 runs: from 8 s (10 atoms) to 13 s (20 atoms) on 4 vCPUs, summing to 41 s.", "VASP, PBEsol relaxation (10 atoms, 245 k-points, spin-polarised, 4 steps): 2.0 min on 16 vCPUs (Intel Xeon).", "VASP, PBEsol relaxation, 3 runs (spin-polarised): from 6.2 min (20 atoms, 120 k-points, 3 steps) to 23 min (40 atoms, 72 k-points, 4 steps) on 32 vCPUs (Intel Xeon), summing to 40 min.", "VASP, PBEsol single point with band energies (10 atoms, 864 k-points, bands at 174 k-points, spin-polarised): 3.2 min on 16 vCPUs (AMD EPYC).", "Together these used 44 vCPU-hours."]}}